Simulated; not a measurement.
{"formula": "SrCaPtAl", "space_group": "R3m", "property": "Bader charges", "method": {"name": "r²SCAN+rVV10, with Bader's analysis of the density", "program": "our DFT code", "known_error": "In our tests on over 100 crystals, our DFT code's and VASP's mean charges of an element differed by 0.01 e in the median, and by about 0.3 e at most, in perchlorates, where our DFT code's match a calculation with all the electrons."}, "notes": ["A Bader charge is not an oxidation state: in a salt it's usually smaller, and in an alloy it also counts how the atoms share the space.", "Our own script averages the atoms' charges, and gives any maximum of the density on a bond between two like atoms of a non-metal or metalloid to those atoms.", "Electrons between the atoms, as in an electride, count as an atom's unless the density has a maximum there.", "The values leave out spin–orbit coupling."], "structure": {"cell": {"a": 4.301, "c": 23.384}, "sites": [["Sr", "3a", 0, 0, 0], ["Ca", "3a", 0, 0, 0.1756], ["Pt", "3a", 0, 0, 0.4266], ["Al", "3a", 0, 0, 0.7603]], "relaxed_in": "r²SCAN+rVV10", "starting_structure": "a calculated one from the Alexandria database"}, "values": {"mean_charges_e": {"Sr": 1.11, "Ca": 0.94, "Pt": -3.24, "Al": 1.2}, "mean_basin_volumes_Å3": {"Sr": 30.6, "Ca": 31.2, "Pt": 47.0, "Al": 16.1}}, "ground_state": {"method": "r²SCAN+rVV10", "program": "our DFT code", "energy_above_hull_meV_per_atom": 76, "magnetic_order": "none"}, "run_times": {"this_property": ["Our DFT code, r²SCAN+rVV10 single point with Bader charges (4 atoms, 2,048 k-points): 37 s on 4 vCPUs (AMD EPYC)."]}}